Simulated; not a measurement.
{"formula": "K2AuH5", "space_group": "I4mm", "property": "refractive index and optical absorption", "method": {"name": "r²SCAN by independent particles, moved to HSE06's gap, without excitons, local fields, phonons or spin–orbit coupling", "program": "dft", "known_error": "In our tests on 54 crystals with direct gaps over 1.2 eV, it missed the refractive index measured below the gap by 3% on average, while Abbe numbers were about a quarter too high, and absorption near the edge was often only half the measured."}, "notes": ["If p, d or f levels of Au form a band edge, spin–orbit coupling mixes them, which can brighten a weak or forbidden transition, though not one that parity forbids, and can shrink the spread between polarisations.", "The onsets share the error of HSE06's gap. In our tests on 150 semiconductors to which it gave 1 to 4 eV, HSE06 missed the measured gap by 0.3 eV on average, and was up to about 1 eV too narrow in ionic ones.", "Coordinates of k are in the reciprocal axes of the conventional cell.", "The remaining notes are on the crystal's structure and ground state.", "The gap in r²SCAN is typically 20 to 30% too narrow, by our tests."], "values": {"refractive_index_at_long_wavelengths": 1.82, "electronic_permittivity": 3.32, "refractive_index_at_589_nm": 1.94, "refractive_index_at_589_nm_by_polarisation": {"across c": 1.85, "along c": 2.09}, "birefringence_at_long_wavelengths": 0.128, "birefringence_at_589_nm": 0.242, "abbe_number": null, "onset_of_direct_absorption_at_1_per_μm_eV": 2.6, "onset_above_band_gap_eV": 0.09, "onset_of_direct_absorption_at_10_per_μm_eV": 4.08, "direct_absorption_at_589_nm_per_μm": 0, "efficiency_of_an_ideal_solar_cell_0.5_μm_thick_by_direct_absorption_percent": 10.1}, "structure": {"cell": {"a": 5.677, "c": 8.546}, "sites": [["K", "4b", 0, 0.5, 0], ["Au", "2a", 0, 0, 0.241], ["H", "2a", 0, 0, 0.0174], ["H", "8c", 0.2029, 0.2029, 0.2583]], "relaxed_in": "r²SCAN", "starting_structure": "a calculated one from the Alexandria database"}, "ground_state": {"method": "r²SCAN", "program": "dft", "energy_above_hull_meV_per_atom": 9, "magnetic_order": "none"}, "notes_on_the_results": {"notes": ["Every transition is moved up by 0.63 eV, which makes the least direct gap 2.60 eV, as in HSE06. The band gap in HSE06 is 2.51 eV, and without phonons nothing is absorbed between the two.", "The transition across r²SCAN's least direct gap, at the zone-boundary point k = (0.5, 0.5, 0), is weak: its Kane energy 2|p|²/m is 0.65 eV, as a mean over polarisations (0.00 across c and 1.9 along c). The first transition at that point whose mean Kane energy is 1 eV or more lies 2.58 eV higher.", "Some polarisation reaches 1 per μm at 2.60 eV, and at 2.75 eV all of them do, a spread of 0.16 eV. By axis, it is first reached at 2.75 eV across c and 2.60 eV along c.", "Up to 10 eV, the mean ε₂, smoothed by 0.1 eV, has 5 peaks, of which the lowest in energy and the most prominent are 1.2 at 3.0 eV, 1.4 at 4.2 eV, 5.0 at 6.2 eV and 2.6 at 8.2 eV.", "The mean index rises by 0.1837 from 656 to 486 nm, for an Abbe number of 5.1, which doesn't count, since the crystal absorbs at or near those wavelengths.", "Sunlight (AM1.5G) offers 6.0 mA/cm² above the band gap of 2.51 eV, of which a film 500 nm thick on a mirror, with no reflection at its front, absorbs 5.0 by direct transitions. With only the radiative loss of a perfect absorber with that gap, a film's efficiency would be 10.1%."]}, "run_times": {"this_property": ["HSE06 single point with band energies (8 atoms, 75 k-points, bands at 4 k-points): 23 s on 16 vCPUs (Intel Xeon).", "r²SCAN single point with independent-particle optics (8 atoms, 5×5×5 k-mesh, 50 bands, k·p interpolation between the k-points): 22 s on 4 vCPUs (Intel Xeon).", "r²SCAN single point with independent-particle optics (8 atoms, 5×5×5 k-mesh, 1 k-point for the optics, 13 empty bands): 8 s on 4 vCPUs (Intel Xeon).", "Together these used 8.1 vCPU-minutes."]}}